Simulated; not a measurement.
{"formula": "Cd2SiO4", "space_group": "Fddd", "property": "relaxed structure and ground state", "method": {"name": "rev-vdW-DF2", "program": "VASP 6.6.1", "in_general": "The crystal is relaxed with density functional theory in VASP, a plane-wave PAW code, using rev-vdW-DF2, a nonlocal van der Waals functional, with spin. DFT starts from a learned potential's guess (PET-MAD or PET-OMat) where that lies near the starting structure, and from the starting structure too where the guess goes far. A few collinear magnetic orders are tried wherever a moment survives, and the relaxation keeps the starting symmetry unless such an order lowers it. All this is at 0 K, for perfectly ordered crystals, without zero-point energy, spin–orbit coupling or a Hubbard U. VASP gives the energies, forces and stresses, and our own optimiser moves the atoms and the cell, with the stress corrected for the finite cutoff."}, "values": {"volume_Å3_per_atom": 12.67, "density_g_per_cm3": 5.93, "formation_energy_eV_per_atom": -1.95, "band_gap_eV": 1.55, "least_direct_gap_eV": 1.66, "magnetic_order": "none"}, "structure": {"origin_choice": 2, "cell": {"a": 6.043, "b": 9.861, "c": 11.912}, "sites": [["Cd", "16f", 0.125, 0.4414, 0.125], ["Si", "8a", 0.125, 0.125, 0.125], ["O", "32h", 0.0305, 0.2702, 0.4492]], "relaxed_in": "rev-vdW-DF2", "starting_structure": "a calculated one from the Materials Project", "before_relaxation": {"space_group": "Fddd", "origin_choice": 2, "cell": {"a": 6.018, "b": 9.836, "c": 11.923}, "sites": [["Cd", "16f", 0.125, 0.4408, 0.125], ["Si", "8a", 0.125, 0.125, 0.125], ["O", "32h", 0.0307, 0.2712, 0.4487]]}}, "notes_on_the_results": {"notes": ["Relaxed Cd₂SiO₄: space group Fddd, 14 atoms in the primitive cell, 12.67 Å³ per atom, 5.93 g/cm³", "Neighbours: Cd has 6 O (2 at 2.20, 2 at 2.39 and 2 at 2.45 Å) [distorted CdO₆ trigonal prism]. Si has 4 O at 1.65 Å [SiO₄ tetrahedron, angles 103 to 115°]. O has 1 Si at 1.65 Å and 3 Cd (1 at 2.20, 1 at 2.39 and 1 at 2.45 Å). The shortest Cd–Si distance is 3.12 Å and Cd–Cd 3.29 Å.", "Formation energy: −1.950 eV per atom, from hcp Cd (space group P6_3/mmc), Si (space group Fd-3m) and O₂ molecules.", "Magnetism: no moments survive from a start with parallel spins.", "Band gap (rev-vdW-DF2): 1.55 eV, indirect, from a point near k = (0, 0, 0.67) to Γ. The least direct gap is 1.66 eV, at Γ. Here k is in the reciprocal axes of the conventional cell."]}, "run_times": {"this_calculation": ["VASP, rev-vdW-DF2 single point, 2 runs (14 atoms): 58 s (32 k-points, spin-polarised, light settings) and 84 s (5×5×5 k-mesh) on 16 vCPUs.", "The learned potential PET-OMat, finite-difference Hessian to precondition DFT's relaxation (14 atoms): 11 s on 4 vCPUs (AMD EPYC).", "VASP, rev-vdW-DF2 relaxation (14 atoms, 32 k-points, 3 steps): 1.9 min on 16 vCPUs (AMD EPYC).", "VASP, rev-vdW-DF2 single point with band energies (14 atoms, 63 k-points, bands at 101 k-points): 1.7 min on 16 vCPUs (AMD EPYC).", "Together these used 96 vCPU-minutes."]}}